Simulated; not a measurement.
{"formula": "Ba6Bi2P", "space_group": "P2_1/c", "property": "Bader charges", "method": {"name": "r²SCAN+rVV10, with Bader's analysis of the density", "program": "our DFT code", "known_error": "In our tests on over 100 crystals, our DFT code's and VASP's mean charges of an element differed by 0.01 e in the median, and by about 0.3 e at most, in perchlorates, where our DFT code's match a calculation with all the electrons."}, "notes": ["Sites are numbered by element in the order of the structure's list, and are given only where an element's atoms differ by 0.05 e or more.", "A Bader charge is not an oxidation state: in a salt it's usually smaller, and in an alloy it also counts how the atoms share the space.", "Our own script averages the atoms' charges, and gives any maximum of the density on a bond between two like atoms of a non-metal or metalloid to those atoms.", "Electrons between the atoms, as in an electride, count as an atom's unless the density has a maximum there.", "The values leave out spin–orbit coupling."], "caution": "The crystal's structure or ground state is in some doubt; see the notes after the results.", "values": {"mean_charges_e": {"Ba": 0.96, "Bi": -1.94, "P": -1.89}, "charges_of_unlike_sites_e": {"Ba1": 0.94, "Ba2": 0.92, "Ba3": 1.03}, "mean_basin_volumes_Å3": {"Ba": 41.0, "Bi": 64.4, "P": 39.5}}, "structure": {"cell": {"a": 7.817, "b": 9.576, "c": 13.361, "beta": 123.98}, "sites": [["Ba", "4e", 0.1407, 0.0367, 0.2628], ["Ba", "4e", 0.2049, 0.7014, 0.057], ["Ba", "4e", 0.3928, 0.162, 0.0601], ["Bi", "4e", 0.3004, 0.1129, 0.7416], ["P", "2a", 0, 0, 0]], "relaxed_in": "r²SCAN+rVV10", "starting_structure": "a calculated one from the Alexandria database"}, "ground_state": {"method": "r²SCAN+rVV10", "program": "our DFT code", "energy_above_hull_meV_per_atom": 51, "magnetic_order": "ferromagnetic", "kind_of_order_is_decided_in_this_method": false}, "notes_on_the_results": {"notes": ["The remaining notes are on the crystal's structure and ground state.", "The magnetic order is undecided, since the lowest states are too close to rank with confidence. DFT often gives a metal weak moments that the real one lacks, so this one's may not be real."]}, "run_times": {"this_property": ["Our DFT code, r²SCAN+rVV10 single point with Bader charges (18 atoms, 120 k-points, spin-polarised): 3.3 min on 16 vCPUs (Intel Xeon)."]}}